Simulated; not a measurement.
{"formula": "TlSbP2S6", "space_group": "P2_1", "property": "Seebeck coefficient against doping and temperature", "of": {"carriers": "electrons"}, "method": {"name": "Boltzmann equation at a constant relaxation time, on r²SCAN's bands with spin–orbit coupling and without rVV10", "program": "The DFT code and BoltzTraP2 26.3.1", "known_error": "In our only tests with gaps over 1 eV in r²SCAN, on three oxides and TiCoSb, whose gaps reach 2.2 eV, it fell short of all 14 measured coefficients, typically by a third. Our checks add no k-points between the lines that a note describes, so a value can occasionally be off by several times what they show, above all where many bands cross near an edge, as in a supercell."}, "notes": ["Each mass is that of one parabolic band with as many electrons and the same conductivity or Seebeck coefficient.", "The values without an axis are for grains of all orientations side by side. In so low a symmetry the axes are the conductivity's principal ones, which are found anew at each doping and temperature.", "While one sign of carrier conducts, the coefficient depends on how the relaxation time changes with energy, and not on its length. The second set of values has scattering in proportion to the density of states, which in doped crystals missed measurements by more, nearly always falling short, and sometimes had the wrong sign.", "The highest power factor is sought among the dopings of 10¹⁷ to 10²¹ per cm³ that give the coefficient the carriers' own sign, and leave the Fermi level within 0.5 eV of the gap.", "Doping only moves the Fermi level in the static crystal's bands, which is crude at 10²¹ per cm³. Phonon drag and polarons are left out, and whether the crystal can be so doped or so heated isn't calculated.", "The remaining notes are on the crystal's structure and ground state.", "The gap in r²SCAN+rVV10 is typically 20 to 30% too narrow, by our tests."], "values": {"net_doping_per_cm3": [1e+18, 1e+19, 1e+20, 1e+21], "seebeck_coefficient_microvolt_per_K": {"300 K": [-565, -369, -190, -74], "600 K": [-680, -483, -290, -120], "900 K": [-730, -532, -335, -147]}, "seebeck_coefficient_with_scattering_by_density_of_states_microvolt_per_K": {"300 K": [-478, -282, -106, -29], "600 K": [-594, -397, -206, -68], "900 K": [-663, -465, -270, -104]}, "seebeck_coefficient_by_axis_microvolt_per_K": {"best conducting": {"300 K": [-572, -376, -199, -77], "600 K": [-683, -485, -291, -110], "900 K": [-722, -523, -326, -129]}, "second": {"300 K": [-554, -358, -183, -64], "600 K": [-674, -477, -284, -121], "900 K": [-731, -533, -337, -154]}, "third": {"300 K": [-569, -372, -185, -80], "600 K": [-685, -487, -294, -135], "900 K": [-743, -545, -349, -165]}}, "conductivity_over_relaxation_time_1e18_per_ohm_m_s": {"300 K": [0.018, 0.18, 1.7, 11], "600 K": [0.013, 0.12, 1.2, 9.2], "900 K": [0.0096, 0.096, 0.94, 7.9]}, "conductivity_over_relaxation_time_by_axis_1e18_per_ohm_m_s": {"best conducting": {"300 K": [0.022, 0.22, 2.0, 14], "600 K": [0.016, 0.16, 1.5, 12], "900 K": [0.012, 0.12, 1.2, 9.5]}, "second": {"300 K": [0.02, 0.19, 1.7, 9.9], "600 K": [0.012, 0.12, 1.2, 8.8], "900 K": [0.0094, 0.094, 0.92, 7.7]}, "third": {"300 K": [0.014, 0.14, 1.2, 7.2], "600 K": [0.0094, 0.093, 0.89, 6.9], "900 K": [0.0076, 0.075, 0.74, 6.4]}}, "undoped_seebeck_coefficient_microvolt_per_K": {"900 K": 12}, "undoped_seebeck_coefficient_with_scattering_by_density_of_states_microvolt_per_K": {"900 K": -330}, "undoped_seebeck_coefficient_by_axis_microvolt_per_K": {"best conducting": {"900 K": -207}, "second": {"900 K": 285}, "third": {"900 K": -51}}, "undoped_conductivity_over_relaxation_time_1e18_per_ohm_m_s": {"900 K": 1.9e-05}, "undoped_conductivity_over_relaxation_time_by_axis_1e18_per_ohm_m_s": {"best conducting": {"900 K": 2e-05}, "second": {"900 K": 2e-05}, "third": {"900 K": 1.7e-05}}, "undoped_carriers_of_each_sign_per_cm3": {"900 K": 980000000000000.0}, "fermi_level_above_the_conduction_band_bottom_eV": {"300 K": [-0.1, -0.04, 0.03, 0.14], "600 K": [-0.28, -0.16, -0.04, 0.12], "900 K": [-0.48, -0.3, -0.12, 0.09]}, "conductivity_mass_in_electron_masses": {"300 K": [1.5, 1.5, 1.7, 2.7], "600 K": [2.3, 2.3, 2.4, 3.1], "900 K": [2.9, 2.9, 3.0, 3.6]}, "seebeck_mass_in_electron_masses": {"300 K": [1.7, 1.8, 1.9, 2.5], "600 K": [2.1, 2.1, 2.2, 2.2], "900 K": [2.1, 2.1, 2.1, 2.0]}, "highest_power_factor_over_relaxation_time_1e10_W_per_m_K2_s": {"300 K": 6.7, "600 K": 15, "900 K": 18}, "doping_at_that_power_factor_per_cm3": {"300 K": 3e+20, "600 K": 5e+20, "900 K": 6e+20}, "seebeck_coefficient_at_that_power_factor_microvolt_per_K": {"300 K": -125, "600 K": -164, "900 K": -184}, "gap_of_these_bands_eV": 2.08}, "structure": {"cell": {"a": 6.592, "b": 7.667, "c": 9.597, "beta": 91.13}, "sites": [["Tl", "2a", 0.1898, 0, 0.006], ["Sb", "2a", 0.3159, 0.7119, 0.4834], ["P", "2a", 0.1939, 0.2917, 0.3259], ["P", "2a", 0.3002, 0.5106, 0.1916], ["S", "2a", 0.0707, 0.7062, 0.7529], ["S", "2a", 0.0897, 0.6964, 0.2291], ["S", "2a", 0.1683, 0.4069, 0.5206], ["S", "2a", 0.3309, 0.4247, 0.0003], ["S", "2a", 0.4123, 0.1014, 0.3245], ["S", "2a", 0.441, 0.0863, 0.6991]], "relaxed_in": "r²SCAN+rVV10", "starting_structure": "a calculated one from the Materials Project"}, "ground_state": {"method": "r²SCAN+rVV10", "program": "dft", "energy_above_hull_meV_per_atom": 0, "magnetic_order": "none"}, "notes_on_the_results": {"notes": ["The bands have a gap of 2.08 eV, against a gap of 2.17 eV without spin–orbit coupling.", "Within 0.3 eV of their bottom, the conduction bands have minima at a point near k = (0.38, 0, 0.46) (2 valleys, in one spin–orbit branch), at a point near k = (0.43, 0, 0.29) (2 valleys, in one spin–orbit branch, 0.04 eV higher), at the zone-boundary point k = (0.5, 0, −0.5) (one valley, 0.11 eV higher), at Γ (one valley, in one spin–orbit branch, 0.13 eV higher) and further off at other points. Here k is in the reciprocal axes of the conventional cell. Valleys with a barrier of under 15 meV between them count as one. Where the coupling parts the spins, a valley that is named for a point may lie beside it. Where two bands cross, the interpolation can make the crossing look like a valley.", "The sums count the calculated bands' states within 1.2 eV of the band edges, with BoltzTraP2's limit on the Fermi function's argument (fd._FD_XMAX) set to 60. For the second set, our script finds the mean squared velocity at each energy in bins of 0.005 meV, on up to eight randomly shifted k-meshes.", "BoltzTraP2 interpolated the bands from 1,036 k-points that symmetry leaves distinct, and misses further points near the edges by about 1 meV. The crystal's lattice planes lie up to 9.6 Å apart, so each k-point near a band edge was put on a line of 16 across the zone, at right angles to those planes. As a check, the sums were repeated with lines of half as many, and with a Fourier series that is smoother from one line to the next, each time with other random shifts. That changes the given tables of Seebeck coefficients and conductivities by 5% or less, with a coefficient's size taken as at least 86 μV/K and at most 500.", "The undoped values hang on the gap, and the coefficient above all on the assumption that electrons and holes have the same relaxation time. At 900 K the two sets disagree even in its sign, so the bands alone don't settle it. At 900 K they hold only for a perfect crystal, since a real one's defects can outnumber so few carriers. At 300 and 600 K so few carriers cross the gap that they aren't given."]}, "run_times": {"this_property": ["r²SCAN single point (20 atoms, 24 k-points): 18 s on 4 vCPUs (AMD EPYC).", "r²SCAN single point (20 atoms, 80 k-points): 13 s on 16 vCPUs (AMD EPYC).", "r²SCAN single point with band energies, 3 runs (20 atoms, 24 k-points): from 12 s (bands at 20 k-points) to 23 s (bands at 74 k-points) on 16 vCPUs (AMD EPYC), summing to 51 s.", "r²SCAN+SOC single point with band energies (20 atoms, 24 k-points, bands at 28 k-points): 4.2 min on 4 vCPUs (Intel Xeon Platinum 8488C).", "r²SCAN+SOC single point with band energies (20 atoms, 24 k-points, bands at 147 k-points): 2.3 min on 16 vCPUs (AMD EPYC).", "r²SCAN+SOC single point with band energies (20 atoms, 24 k-points, bands at 37 k-points): 4 s on one H100 GPU.", "r²SCAN+SOC single point with band energies, 4 runs (20 atoms, 24 k-points): from 5.4 min (bands at 215 k-points) to 14 min (bands at 216 k-points) on 16 vCPUs (Intel Xeon), summing to 33 min.", "BoltzTraP2, band interpolation and Boltzmann transport, 3 runs (20 atoms, 32 bands): from 21 s (524 irreducible k-points) to 30 s (1,036 irreducible k-points) on 4 vCPUs (AMD EPYC), summing to 78 s.", "BoltzTraP2, band interpolation and search for valleys (20 atoms, 32 bands, 180 irreducible k-points): 4 s on 4 vCPUs (AMD EPYC).", "Together these used 10 vCPU-hours and 4 s of an H100."]}}